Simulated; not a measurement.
{"formula": "Hg2CdZnS4", "space_group": "I-42m", "property": "point defect", "of": {"defect": "Al on Zn's site"}, "method": {"name": "HSE06 supercell at one k-point, with the atoms held where r²SCAN left them after a search in PBEsol, and corrected for its size", "program": "VASP 6.6.1, with our DFT code for the band gap and the permittivities, and pydefect 0.10.1 for the correction"}, "notes": ["Charges from +1 to −1 were calculated, in a supercell of 48 atoms whose images lie 10.8 Å apart. There, at one mean-value k-point, away from Γ, VASP relaxed ten defect structures with PBEsol, and then, with r²SCAN, the best at each charge that the defect held. A relaxation stops, often at its first step in the second functional, once it is predicted to gain under 4 meV more in the first or 8 meV in the second, and that gain is counted. One that runs out of steps may have up to 50 meV left. The size correction (after Kumagai and Oba) uses a static permittivity of 12.9 to 16.5 by axis.", "Only the nearest neighbours are listed, so longer bonds may be left out.", "A shallow level's depth isn't the hybrid's own, since the model takes its mass and permittivity from the study in r²SCAN."], "caution": "Some of these results are doubtful; see the notes after them.", "structure": {"cell": {"a": 5.783, "c": 11.514}, "sites": [["Hg", "4d", 0, 0.5, 0.25], ["Cd", "2a", 0, 0, 0], ["Zn", "2b", 0, 0, 0.5], ["S", "8i", 0.2349, 0.2349, 0.3835]], "relaxed_in": "r²SCAN", "starting_structure": "a calculated one from the Alexandria database"}, "values": {"host_band_gap_eV": 1.37, "stable_charges": [1, 0], "transition_levels": [{"charges": "+1/0", "above_valence_band_eV": 1.37, "below_conduction_band_eV": 0.0, "kind": "shallow donor"}]}, "ground_state": {"method": "r²SCAN", "program": "our DFT code", "energy_above_hull_meV_per_atom": 24, "magnetic_order": "none"}, "repeats": [{"of": "the study of a defect in HSE06", "report": ["Our DFT code repeated one HSE06 run for each charge that counts, on the structure that was picked from VASP's runs, with its own PAW files. Counting from the valence-band top, it has (+1/0) shallow, under 0.01 eV from the conduction-band bottom by a hydrogen-like model (shallow, under 0.01 eV from the conduction-band bottom by a hydrogen-like model). VASP's values are in brackets. Any hydrogen-like estimate comes from our DFT code's own mass. The gap, the step from the supercell's k-point to the true valence-band top and the permittivity weren't repeated. Our DFT code's orbitals weren't examined, so VASP's runs decide which states count. A shallow level is a hydrogen-like estimate, and the search for a deeper state wasn't repeated.", "VASP finds no acceptor level, and the states that our DFT code repeated give none.", "The repeat doesn't remove any doubt that the notes give."], "run_times": {"this_calculation": ["Our DFT code, HSE06 single point, 2 runs (48 atoms, 1 k-point): 40 s and 55 s (charged cell) on 16 vCPUs (AMD EPYC).", "pydefect, finite-size charge corrections: 2 s on 4 vCPUs (Intel Xeon).", "Our DFT code, r²SCAN single point with band energies (8 atoms, 5×5×5 k-mesh, bands at 26 k-points): 11 s on 4 vCPUs (AMD EPYC).", "Together these used 26 vCPU-minutes."]}}], "notes_on_the_results": {"notes": ["VASP then ran HSE06 on two of the defect's structures and on the perfect cell, with the atoms held. Those are the states that were stable in r²SCAN or might become so, and the hybrid hasn't tested any other charge. The valence-band top is the perfect cell's highest level, moved by r²SCAN's step from its k-point to the true top, and the gap of 1.4 eV is HSE06's by our DFT code. These values leave out spin–orbit coupling, which hardly changes the ground state's gap.", "As the Fermi level rises through the gap, the defect's charge goes from +1 to 0. (+1/0) is shallow: no deeper state of its electron was found, and a hydrogen-like model with a calculated band mass of 0.12 free-electron masses binds it by under 0.01 eV. No negative state was found to be stable in the gap.", "Counting from the valence-band top, the study from r²SCAN's energies, in the same gap, has (+1/0) shallow, under 0.01 eV from the conduction-band bottom by a hydrogen-like model.", "At a charge of +1, it has 4 S at 2.29 Å, where Zn had 4 S at 2.34 Å.", "In HSE06 some of the charge is in a band at a charge of 0, so that state is left out.", "At a charge of −1 the extra electrons spread widely from each of the search's usual starting structures that settled in PBEsol, whose conduction band lies too low. So four distorted starting structures were relaxed again at a k-point where that band lies 0.68 eV higher. None gave a settled structure with those electrons localised in the gap. A DX centre isn't ruled out.", "These further numbers aren't settled. A state at a charge of 0 isn't counted, since some of the charge is in a band. If it is counted, then by HSE06's own states, at +1 and 0, (+1/0) lies 0.83 eV inside the conduction band. The energy of so spread an electron depends on the cell. At its one k-point, the perfect crystal's lowest empty level lies 1.10 eV above the conduction-band bottom, and the electron gains up to 0.11 eV by exchange with itself.", "The remaining notes are on the crystal's structure and ground state.", "Without spin–orbit coupling, a narrow gap in r²SCAN of a compound of Sb, Te, Hg or Tl can be too wide as well as too narrow."], "on_the_method": {"known_error": "Twenty donors' levels were 0.13 eV from measured ones on average, but the eight deeper than 0.1 eV were 0.3 off and the worst 1.2."}}, "run_times": {"this_property": ["Our DFT code, HSE06 single point (8 atoms, 75 k-points): 32 s on 16 vCPUs (AMD EPYC).", "Our DFT code, r²SCAN single point with band energies (8 atoms, 5×5×5 k-mesh, bands at 4 k-points): 8 s on 4 vCPUs (AMD EPYC).", "Our DFT code, r²SCAN DFPT Γ-point phonons, permittivity and Born charges with their ground state (8 atoms, 200 k-points, further k-points of its own for the field's response): 52 s on 16 vCPUs (AMD EPYC).", "pydefect, finite-size charge corrections, 10 runs: 2 to 4 s each on 4 vCPUs (AMD EPYC), summing to 32 s.", "Its runs, timed or not, include those on the perfect crystal, and the semilocal search for the defect's structures."]}}